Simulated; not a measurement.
{"material": "amorphous Hf₄₈Ti₂₂La₂₀Ba₁₀ oxide", "nominal_atomic_percent": {"Ba": 3.57, "Hf": 17.14, "La": 7.14, "O": 64.29, "Ti": 7.86}, "how_its_cells_were_made": "The learned potential PET-MAD-S 1.6 cooled 6 melts of about 99 atoms (starting temperature 4000 to 4400 K) at 88 to 98 K/ps, with its pressure corrected to DFT's, to 45% of their starting temperature, and then to 300 K in a few ps. VASP, in r²SCAN+rVV10 without spin, then relaxed each glass's atoms and volume at 0 K. Springs kept the hot anions from pairing. So fast a quench leaves more disorder than a real glass has, and the composition may really crystallise or unmix.", "cells": 6, "density": {"method": "The volume that VASP's r²SCAN+rVV10 gave after the learned potential's quench.", "known_error": "It was 4% from the measured density (root mean square) in 45 oxide glasses and dense films.", "g_per_cm3": 7.02}, "thermal_conductivity": {"method": "Calculated by the harmonic theory of Allen and Feldman, in r²SCAN+rVV10 without spin, by our plane-wave PAW DFT code. That relaxed each cell's atoms again at its volume, to 0.003 eV/Å, and found its force constants by perturbation theory, at 500 eV and Γ. They were interpolated to 4×4×4 wavevectors, with the long-ranged forces of the Born charges. A mode's diffusivity sums its couplings to the others by the heat flux, and we gave that sum's delta function a Gaussian's standard deviation of 0.97 to 1.1 meV, which is four spacings of the lower half of the modes. The modes have Bose–Einstein statistics, and the structure is frozen at every temperature. Anharmonicity, the long free paths of sound waves, any electrons' heat and a film's interfaces are left out.", "known_error": "It usually reads low, and it failed its check on films. For about 55 bulk oxide glasses at room temperature, it gave a median 0.8 of the measured value, and 0.65 to 1.1 for eight in ten. About a quarter of those were measured as diffusivities, which we multiplied by our own heat capacities. For 19 oxide and nitride films the median was 0.8 too, but that range was 0.5 to 1.6, and it predicted the changes between one laboratory's films no better than assuming none. In–Zn and In–Ga–Zn oxides read 0.45 to 0.75, and no oxide of Hf or Zr could be checked. Other temperatures are nearly unchecked, and the cold values can be much lower still, as Si₃N₄'s was at 100 K.", "numerical_tests": "In tests on three to fourteen oxide cells each, other k-points, a higher cutoff or HSE06 moved the value at 300 K by under 2%. Twice the atoms moved Al₂O₃'s by 2%, and SiO₂'s by −1 ± 8%. VASP's force constants, with our own sum, agreed within 3% in two cells.", "cautions": ["Some of these results are doubtful; see the notes after them."], "at_300_k_w_per_m_k": 0.705, "its_standard_error_over_the_cells": 0.01, "by_cell_at_300_k_w_per_m_k": {"1": 0.708, "2": 0.675, "3": 0.75, "4": 0.737, "5": 0.691, "6": 0.667}, "thermal_diffusivity_at_300_k_mm2_per_s": 0.308, "by_temperature_w_per_m_k": {"100 K": 0.362, "150 K": 0.489, "200 K": 0.585, "250 K": 0.654, "300 K": 0.705, "400 K": 0.767, "500 K": 0.802, "600 K": 0.823}, "notes_on_the_results": {"cautions": ["In cells 2 and 5, some interpolated modes away from Γ are imaginary, and are left out."]}}, "minimum_thermal_conductivity": {"method": "Cahill and Pohl's formula, for comparison, with the speeds of sound from Voigt's averages of VASP's r²SCAN+rVV10 elastic constants. For those a learned potential proposed how the ions follow a strain.", "known_error": "For about 75 oxides and nitrides, the value at 300 K was a median 1.0 times the measured one, and 0.7 to 1.6 for eight in ten. Such cells' Young's moduli average about a fifth under the measured ones, so the speeds are probably a tenth low.", "longitudinal_and_transverse_speeds_km_per_s": [4.61, 2.32], "at_300_k_w_per_m_k": 0.81, "at_high_temperature_w_per_m_k": 0.88}, "thermodynamics": {"method": "Our harmonic sums over the same r²SCAN+rVV10 modes of our DFT code, at constant volume.", "known_error": "They weren't checked against measurements. They leave out anharmonicity, expansion, the glass transition and the configurational entropy.", "heat_capacity_j_per_g_k": {"100 K": 0.146, "150 K": 0.211, "200 K": 0.262, "250 K": 0.299, "300 K": 0.325, "400 K": 0.359, "500 K": 0.378, "600 K": 0.39}, "vibrational_entropy_at_300_k_j_per_k_and_mole_of_atoms": 21.9, "zero_point_energy_mev_per_atom": 64.0}, "vibrations": {"method": "Our sums over the same harmonic r²SCAN+rVV10 modes and Allen–Feldman diffusivities of our DFT code, with the cells pooled. A participation ratio is 1 where all atoms share a mode's energy equally.", "known_error": "They weren't checked against measurements. In four cells of various glasses, VASP's wavenumbers agreed within about 5 cm⁻¹ (root mean square). So small a cell describes the lowest band poorly, and overstates a localised mode's participation ratio.", "columns": ["per cent of the modes", "their mean diffusivity in mm²/s", "per cent of the conductivity at 300 K", "their mean participation ratio at Γ", "per cent of the infrared intensity at Γ, by the Born charges of every cell"], "by_wavenumber_per_cm": {"0 to 50": [2.7, 0.657, 7.3, 0.15, 0.2], "50 to 100": [9.9, 0.423, 17.3, 0.22, 1.1], "100 to 150": [10.6, 0.349, 15.0, 0.28, 2.5], "150 to 200": [9.0, 0.277, 9.9, 0.34, 4.1], "200 to 250": [8.1, 0.229, 7.1, 0.37, 5.6], "250 to 300": [7.5, 0.239, 6.5, 0.35, 9.6], "300 to 350": [7.3, 0.276, 6.9, 0.34, 13.0], "350 to 400": [6.5, 0.271, 5.7, 0.33, 12.0], "400 to 450": [6.7, 0.286, 5.7, 0.31, 12.1], "450 to 500": [6.5, 0.279, 5.0, 0.3, 9.7], "500 to 550": [6.0, 0.271, 4.2, 0.27, 8.7], "550 to 600": [5.1, 0.28, 3.3, 0.27, 6.9], "600 to 650": [3.7, 0.288, 2.2, 0.26, 4.9], "650 to 700": [2.8, 0.327, 1.7, 0.26, 3.4], "700 to 750": [3.2, 0.26, 1.4, 0.23, 2.8], "750 to 800": [2.5, 0.158, 0.6, 0.15, 1.8], "800 to 850": [1.4, 0.095, 0.2, 0.07, 1.4], "850 to 900": [0.3, 0.043, 0.0, 0.03, 0.5]}}, "dielectric_response": {"method": "Perturbation theory in r²SCAN+rVV10 by our DFT code, on a shifted 2×2×2 mesh, with the ions' part from the harmonic modes at Γ. One soft mode can dominate that part in a cell, so these are medians over every cell.", "known_error": "These weren't themselves checked against measurements. In 356 oxide cells both constants were a median 2% above those of a method in VASP, whose static constant erred by about 25% against measured oxides. That one was 1.6 to 1.8 times too high for five of nine films with much La or Zr, and only 0.4 to 0.6 of the four highest measured constants, those of Nb₂O₅, SrTa₂O₆, LaLuO₃ and a bismuth borate.", "electronic_dielectric_constant": 4.22, "static_dielectric_constant": 21.0, "mean_born_charges_e": {"Ba": 2.86, "Hf": 4.86, "La": 4.24, "O": -2.45, "Ti": 4.34}}, "run_times": ["r²SCAN+rVV10 relaxation, perturbation theory with a field and Allen–Feldman sums in our DFT code, 6 runs (96 to 103 atoms): 682 to 976 s each on 16 vCPUs (AMD EPYC)."]}